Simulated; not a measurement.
{"formula": "KLi2AsSe4", "space_group": "I-42m", "property": "point defect", "of": {"defect": "Ba on K's site"}, "method": {"name": "HSE06 supercell at one k-point, with the atoms held where r²SCAN+rVV10 left them after a search in PBEsol, and corrected for its size", "program": "VASP 6.6.1, with our DFT code for the band gap and the permittivities, and pydefect 0.10.1 for the correction"}, "notes": ["Charges from +1 to −1 were calculated, in a supercell of 48 atoms whose images lie 10.9 Å apart. There, at one mean-value k-point, away from Γ, VASP relaxed ten defect structures with PBEsol, and then, with r²SCAN+rVV10, the best at each charge that the defect held. A relaxation stops, often at its first step in the second functional, once it is predicted to gain under 4 meV more in the first or 8 meV in the second, and that gain is counted. One that runs out of steps may have up to 50 meV left. The size correction (after Kumagai and Oba) uses a static permittivity of 7.4 to 8.5 by axis.", "Only the nearest neighbours are listed, so longer bonds may be left out.", "A shallow level's depth isn't the hybrid's own, since the model takes its mass and permittivity from the study in r²SCAN.", "The remaining notes are on the crystal's structure and ground state.", "The gap in r²SCAN+rVV10 is typically 20 to 30% too narrow, by our tests."], "caution": "Some of these results are doubtful; see the notes after them.", "structure": {"cell": {"a": 6.912, "c": 8.443}, "sites": [["K", "2a", 0, 0, 0], ["Li", "4d", 0, 0.5, 0.25], ["As", "2b", 0, 0, 0.5], ["Se", "8i", 0.1954, 0.1954, 0.343]], "relaxed_in": "r²SCAN+rVV10", "starting_structure": "a calculated one from the Alexandria database"}, "values": {"host_band_gap_eV": 1.79, "stable_charges": [1, 0], "further_charges_may_be_stable": true, "transition_levels": [{"charges": "+1/0", "above_valence_band_eV": 1.67, "below_conduction_band_eV": 0.12, "kind": "shallow donor"}]}, "ground_state": {"method": "r²SCAN+rVV10", "program": "our DFT code", "energy_above_hull_meV_per_atom": 0, "magnetic_order": "none"}, "notes_on_the_results": {"notes": ["VASP then ran HSE06 on two of the defect's structures and on the perfect cell, with the atoms held. Those are the states that were stable in r²SCAN or might become so, and the hybrid hasn't tested any other charge. The valence-band top is the perfect cell's highest level, moved by r²SCAN's step from its k-point to the true top, and the gap of 1.8 eV is HSE06's by our DFT code.", "As the Fermi level rises through the gap, the defect's charge goes from +1 to 0. (+1/0) is shallow: no deeper state of its electron was found, and a hydrogen-like model with a calculated band mass of 0.5 free-electron masses binds it by roughly 0.12 eV. No negative state was found to be stable in the gap.", "Counting from the valence-band top, the study from r²SCAN+rVV10's energies, in the same gap, has (+1/0) shallow, about 0.12 eV from the conduction-band bottom by a hydrogen-like model.", "At a charge of +1, it has 8 Se at 3.29 to 3.44 Å, where K had 8 Se at 3.26 to 3.47 Å.", "In HSE06 some of the charge is in a band at a charge of 0, so that state is left out.", "At a charge of −1 the extra electrons spread widely from each of the search's usual starting structures that settled in PBEsol, whose conduction band lies too low. So four distorted starting structures were relaxed again at a k-point where that band lies 0.47 eV higher. None gave a settled structure with those electrons localised in the gap. A DX centre isn't ruled out.", "These further numbers aren't settled. A state at a charge of 0 isn't counted, since some of the charge is in a band. If it is counted, then by HSE06's own states, at +1 and 0, (+1/0) lies 0.07 eV inside the conduction band. The energy of so spread an electron depends on the cell. At its one k-point, the perfect crystal's lowest empty level lies 0.47 eV above the conduction-band bottom, and the electron gains up to 0.11 eV by exchange with itself."], "on_the_method": {"known_error": "Twenty donors' levels were 0.13 eV from measured ones on average, but the eight deeper than 0.1 eV were 0.3 off and the worst 1.2."}}, "run_times": {"this_property": ["Our DFT code, r²SCAN single point, 2 runs (8 atoms): 10 s (75 k-points) and 16 s (192 k-points) on 4 vCPUs (Intel Xeon).", "Our DFT code, r²SCAN single point with band energies, 3 runs (8 atoms): from 10 s (75 k-points, bands at 10 k-points) to 20 s (75 k-points, bands at 59 k-points) on 4 vCPUs (Intel Xeon), summing to 47 s.", "Our DFT code, HSE06 single point with band energies (8 atoms, 5×5×5 k-mesh, bands at 1 k-point): 72 s on 16 vCPUs (Intel Xeon).", "Our DFT code, r²SCAN DFPT Γ-point phonons, permittivity and Born charges with their ground state (8 atoms, 5×5×5 k-mesh, further k-points of its own for the field's response): 17 s on 16 vCPUs (AMD EPYC).", "pydefect, finite-size charge corrections, 10 runs: 2 s each on 4 vCPUs, summing to 20 s.", "Its runs, timed or not, include those on the perfect crystal, and the semilocal search for the defect's structures."]}}